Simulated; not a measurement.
{"formula": "As3Se2", "space_group": "R-3m", "property": "electron–phonon coupling and superconductivity", "method": {"name": "Harmonic phonons and their coupling to the electrons by linear response in r²SCAN, without spin–orbit coupling, and then the isotropic Eliashberg equations, with an assumed μ* of 0.13, the conventional value (arXiv:cond-mat/9604124), which we take at the phonons' root mean square energy", "program": "dft", "known_error": "In our tests on 39 superconductors it gave 0.3 to 5.5 times the measured transition temperature, and typically 1.3 times, on 20 its λ was typically 1.5 times the value inferred from experiment, and a few metals that hardly superconduct, or don't, got transitions of up to 12 K."}, "notes": ["The mesh of phonons stands for a supercell 13 Å wide. The electrons' smearing of 0.4 eV, with which the phonons were calculated, can hide a weak charge-density wave. For the sums over the Fermi surface, the phonons and their coupling were interpolated onto a much denser mesh.", "Our own script gets the gap at 0 K, which is Δ and not 2Δ, from the isotropic transition by Mitrović's fit, the coherence length from that gap, and the penetration depth from λ and the plasma energy, as means over directions for a crystal without defects."], "caution": "Some of these results are doubtful; see the notes after them.", "values": {"electron_phonon_coupling_lambda": 0.51, "lambda_by_the_element_that_moves": {"As": 0.26, "Se": 0.25}, "three_lowest_branches_share_of_lambda_percent": 46, "most_strongly_coupled_share_of_the_zone_that_gives_half_of_lambda_percent": 39, "superconducting_temperature_K": 0.71, "superconducting_temperature_at_other_mu_star_K": {"0.10": 1.2, "0.16": 0.37}, "superconducting_temperature_anisotropic_K": 0.79, "superconducting_temperature_by_mcmillans_formula_K": 0.88, "superconducting_temperature_by_allen_and_dynes_formula_K": 0.9, "superconducting_gap_meV": 0.11, "london_penetration_depth_nm": 78, "coherence_length_nm": 620, "sommerfeld_coefficient_with_phonon_enhancement_mJ_per_K2_per_mol_of_formula_units": 6.7, "states_of_both_spins_at_fermi_level_per_eV_per_atom": 0.38, "plasma_energy_eV": 3.1, "root_mean_square_fermi_speed_1e6_m_per_s": 0.48, "coupling_weighted_logarithmic_mean_phonon_energy_meV": 9.2, "coupling_weighted_root_mean_square_phonon_energy_meV": 13, "lambda_times_mean_square_phonon_energy_meV2": 87, "phonon_energy_below_which_half_of_lambda_lies_meV": 10, "highest_phonon_energy_meV": 36}, "structure": {"cell": {"a": 3.667, "c": 28.909}, "sites": [["As", "3a", 0, 0, 0], ["As", "6c", 0, 0, 0.1896], ["Se", "6c", 0, 0, 0.3881]], "relaxed_in": "r²SCAN+rVV10", "starting_structure": "a calculated one from the Alexandria database"}, "ground_state": {"method": "r²SCAN+rVV10", "program": "dft", "energy_above_hull_meV_per_atom": 70, "magnetic_order": "none"}, "notes_on_the_results": {"notes": ["The values aren't for the structure given, but for the one to which it relaxes again in r²SCAN without dispersion forces, where its volume is 5.8% larger, its cell's proportions change by 7% and its atoms move by up to 0.11 Å.", "The density of states is averaged over much less than 0.1 eV, and a mean over that range differs from it.", "The anisotropic transition temperature is from equations that let the gap vary over the Fermi surface, and follow the density of states away from the Fermi level. At a quarter of that temperature, the middle 90% of the states at the Fermi level have gaps of 0.094 to 0.156 meV, a spread of 54% of their mean. With a transition under 1 K, that spread is unsure, and isn't among the values.", "With an eighth of the points on the mesh for the Fermi surface, λ comes out within 1%, and the transition within 0.1 K. The full mesh's density of states is within 3% of the converged one. The phonons' own mesh wasn't refined. At q = (0, 0, 1.5) and q = (0.5, 0, 0.5) in the reciprocal axes of the cell that is given, where a distortion would double the primitive cell, the phonons are merely interpolated, so an instability there could be missed.", "In r²SCAN the crystal relaxed again to a c axis 7% longer than the ground state's. So a difference from a value for the structure given may be partly the structure's."]}, "run_times": {"this_property": ["r²SCAN single point (5 atoms, 100 k-points): 6 s on 4 vCPUs (Intel Xeon).", "r²SCAN relaxation, 2 runs (5 atoms, 432 k-points): 13 s (2 steps) and 26 s (8 steps) on 4 vCPUs (Intel Xeon).", "r²SCAN relaxation (5 atoms, 784 k-points, 6 steps): 8 s on 16 vCPUs (AMD EPYC).", "r²SCAN DFPT electron–phonon coupling with its ground state, Boltzmann resistivity and Eliashberg equations (5 atoms, 432 k-points, 16-point q-mesh, 3,456-point fine k- and q-mesh): 4.3 min on 60 vCPUs (Intel Xeon).", "Together these used 4.4 vCPU-hours."]}}